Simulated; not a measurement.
{"formula": "Na4ICl3", "space_group": "P2/c", "property": "electric field gradients and quadrupole couplings", "method": {"name": "r²SCAN+rVV10", "program": "dft", "known_error": "In our tests on 74 crystals, 83 quadrupole couplings of various elements lay typically 10% from the measured ones, and within 25% four times in five, though small ones can be far off."}, "notes": ["The gradients are for atoms at rest. Vzz is the tensor's principal value of largest size. A coupling is the size of eQVzz/h, for the isotope's tabulated quadrupole moment Q (Stone, IAEA, INDC(NDS)-0833, 2021). A site's number counts its element's sites in the structure's order.", "Spin–orbit coupling is left out, which can move the gradients at and beside I. In our tests it moved some heavy elements' by next to nothing, and Bi's in Bi₂Se₃ by over half.", "The remaining notes are on the crystal's structure and ground state.", "The gap of a halide in r²SCAN+rVV10 is typically 25 to 35% too narrow, by our tests.", "With spin–orbit coupling a gap in r²SCAN+rVV10 is usually too narrow, so it needn't be nearer the real one than the gap without."], "caution": "Some of these results are doubtful; see the notes after them.", "values": {"sites": {"Na1": {"Vzz_1e21_V_per_m2": -0.38, "asymmetry": 0.48, "isotope": "23Na", "quadrupole_coupling_size_MHz": 0.958, "highest_NQR_line_MHz": 0.497}, "Na2": {"Vzz_1e21_V_per_m2": 0.46, "asymmetry": 0.5, "isotope": "23Na", "quadrupole_coupling_size_MHz": 1.15, "highest_NQR_line_MHz": 0.599}, "I": {"Vzz_1e21_V_per_m2": -3.19, "asymmetry": 0.99, "isotope": "127I", "quadrupole_coupling_size_MHz": 53.0, "highest_NQR_line_MHz": 14.0}, "Cl1": {"Vzz_1e21_V_per_m2": 1.58, "asymmetry": 0.58, "Vzz_axis": "at 62° to its shortest bond (to Na)", "isotope": "35Cl", "quadrupole_coupling_size_MHz": 3.12, "highest_NQR_line_MHz": 1.64}, "Cl2": {"Vzz_1e21_V_per_m2": -1.79, "asymmetry": 0.34, "Vzz_axis": "at 69° to its shortest bond (to Na)", "isotope": "35Cl", "quadrupole_coupling_size_MHz": 3.53, "highest_NQR_line_MHz": 1.8}, "Cl3": {"Vzz_1e21_V_per_m2": -0.98, "asymmetry": 0.71, "Vzz_axis": "at 62° to its shortest bond (to Na)", "isotope": "35Cl", "quadrupole_coupling_size_MHz": 1.93, "highest_NQR_line_MHz": 1.04}}}, "structure": {"cell": {"a": 7.084, "b": 8.23, "c": 7.121, "beta": 109.66}, "sites": [["Na", "4g", 0.2529, 0.1102, 0.0167], ["Na", "4g", 0.2763, 0.3589, 0.4956], ["I", "2e", 0, 0.6276, 0.25], ["Cl", "2e", 0, 0.1198, 0.25], ["Cl", "2f", 0.5, 0.3669, 0.25], ["Cl", "2f", 0.5, 0.8795, 0.25]], "relaxed_in": "r²SCAN+rVV10", "starting_structure": "a calculated one from the Alexandria database"}, "ground_state": {"method": "r²SCAN+rVV10", "program": "dft", "energy_above_hull_meV_per_atom": 32, "magnetic_order": "none"}, "notes_on_the_results": {"notes": ["By Löwdin's projections, Cl1's p orbital along the axis of Vzz holds 1.92 electrons, and the two across it 1.93 each on average; Cl2's p orbital along the axis of Vzz holds 1.94 electrons, and the two across it 1.92 each on average; Cl3's p orbital along the axis of Vzz holds 1.93 electrons, and the two across it 1.92 each on average. These counts move charge from anions to cations, so they compare only between sites with like neighbours, and to about 0.03 electron. In our tests an imbalance of under 0.2 electron followed the gradient poorly.", "Where the asymmetry is near 1, Vzz's sign and axis say little."]}, "run_times": {"this_property": ["r²SCAN+rVV10 single point with electric field gradients (16 atoms, 120 k-points): 12 s on 16 vCPUs (Intel Xeon).", "r²SCAN+rVV10 single point (16 atoms, 120 k-points): 9 s on 16 vCPUs (AMD EPYC).", "Together these used 5.6 vCPU-minutes."]}}